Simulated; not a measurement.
{"formula": "LaTiO3", "space_group": "R-3c", "property": "altermagnetism and spin splitting", "method": {"name": "r²SCAN+U (U = 1.4 eV on Ti)", "program": "dft", "known_error": "Its classing of a given order agreed with a second analysis for all 137 antiferromagnets in our tests, and r²SCAN overstated the largest splitting by 40% in the one metal that we set against photoemission (Yang et al., arXiv:2405.12575)."}, "notes": ["These values belong to the calculated collinear order, which may well not be the real one, and another order would have others.", "In the calculated order, spins are opposed in all of the Ti–Ti pairs at 3.97 Å and in none at 5.49 Å. The real crystal's pattern can be another.", "The remaining notes are on the crystal's structure and ground state.", "r²SCAN+U can choose the wrong magnetic order, or give one to a crystal that really has none.", "A U can give moments to a compound with one d electron that really has none, as it does the metal SrVO₃, and VO₂, whose ions really pair.", "With a U, an order of the d orbitals can distort a crystal far more than it really does."], "caution": "The crystal's structure or ground state is in some doubt; see the notes after the results.", "structure": {"cell": {"a": 5.744, "c": 13.131}, "sites": [["La", "6a", 0, 0, 0.25], ["Ti", "6b", 0, 0, 0], ["O", "18e", 0.4198, 0, 0.25]], "relaxed_in": "r²SCAN+U (U = 1.4 eV on Ti)", "starting_structure": "a calculated one from the Open Quantum Materials Database"}, "values": {"is_altermagnet": true, "largest_spin_moment_within_a_sphere_μB": 0.63, "wave_type": "g", "mean_splitting_in_the_top_1_eV_of_filled_states_eV": 0.003, "mean_splitting_in_the_bottom_1_eV_of_empty_states_eV": 0.018, "largest_splitting_in_those_filled_states_eV": 0.011, "is_clearly_below_other_sorts_of_order": false, "best_other_order_less_best_altermagnet_meV_per_magnetic_atom": 0.5}, "measured": ["Measured on LaTiO3 (Pnma): ordered moment 0.45 μB (for Ti, 10 K, G-type antiferromagnet, powder neutron diffraction).", "Measured on LaTiO3 (orthorhombically distorted perovskite, Pnma): ordered moment 0.46 μB (for Ti, neutron scattering)."], "ground_state": {"method": "r²SCAN+U", "program": "dft", "energy_above_hull_meV_per_atom": 11, "magnetic_order": "antiferromagnetic"}, "notes_on_the_results": {"notes": ["It is an altermagnet, of g-wave type. No translation or inversion takes one spin's atoms to the other's, but a twofold rotation does. So the two spins' bands are split, with a sign that changes across four surfaces through Γ. Of the orders that were searched, the best that isn't an altermagnet lies within 0.5 meV per Ti of it, which is too close to rank. An order that alternates from cell to cell is no altermagnet. For each of the 3 distinct ways to double the cell, the one that is most like this order was also run, with no atom moved from this order's own relaxed structure. The lowest of those, which alternates across the (012) planes, lies 5.9 meV per Ti higher. The energy that is given for the best other order counts the lowest of the doubled cells too.", "The splittings leave out spin–orbit coupling, and are between each band and the same band of the other spin at its k-point. A mean splitting is over a mesh of 1,009 k-points that is skewed to keep off the planes where symmetry allows no splitting. The largest splitting found in the top 1 eV of the filled states is 0.011 eV, between −0.16 and −0.15 eV from the valence top, at a point near k = (0.14, 0.34, 0.18). Bands are paired in order of energy, which understates a splitting where they cross. Here k is in the reciprocal axes of the conventional cell.", "The remaining notes are on the crystal's structure and ground state.", "The crystal's relaxation began in space group Imma with 10 atoms in the primitive cell, and didn't keep that symmetry, though it ended within 0.03 Å of some that it had lacked.", "The crystal lies 11 meV per atom above another structure of this formula, a measured one (COD 1532652) in space group Pnma.", "Against the structure on which the magnetic orders were first compared, the lowest one's relaxation strains the crystal by up to 3.9% and shifts atoms by up to 0.34 Å."]}, "run_times": {"this_property": ["r²SCAN+U single point with band energies (10 atoms, 7×7×7 k-mesh, bands at 504 k-points, spin-polarised): 31 s on 16 vCPUs (AMD EPYC).", "r²SCAN+U single point, 4 runs (spin-polarised): from 12 s (10 atoms, 180 k-points) to 29 s (20 atoms, 90 k-points) on 16 vCPUs (AMD EPYC), summing to 85 s.", "Together these used 31 vCPU-minutes."]}}